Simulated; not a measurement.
{"formula": "Sc2FeAl", "space_group": "P4/mmm", "property": "relaxed structure and formation energy", "method": {"name": "r²SCAN", "program": "dft", "known_error": "On magnetic metals in our tests, it missed measured formation enthalpies by 0.08 eV per atom and volumes by 2% on average. Its competing phases and elements may have used any of our builds. Put on one zero, their energies agreed within 0.13 meV per atom in nine of ten, but about one magnetic run in fifty ended in another state."}, "notes": ["A learned potential took the relaxation's first steps, and DFT finished it. No distortion of lower symmetry was looked for, except any that an order of spins or orbitals brings, so the crystal may be unstable against one.", "The hull is built from a list of measured and predicted phases of these elements, in the same method. Most of those were relaxed by a learned potential and then loosely by DFT, which in a few left the potential's cell as it was.", "In our tests the cohesive energies of 22 transition metals missed by 0.4 eV per atom on average, and a compound carries its elements' errors in proportion.", "The states at the Fermi level are averaged over about 0.1 eV.", "The formation energy is relative to hcp Sc (ferromagnetic in r²SCAN, unlike the real metal; the moments lower that metal by about 40 meV per Sc atom), ferromagnetic bcc Fe and fcc Al.", "r²SCAN puts the magnetic metals Cr, Fe and Co too low in energy beside many of their compounds, so one that has been made can seem unstable, most of all where that element is among its competing phases. In our tests, the formation energies of CoSb, Co₂P, Zr₂Co, HfCo₂, FeGe, FeSi and Cr₃Si lay about 0.1 to 0.2 eV per atom above measured ones, but those of Pt's alloys with Cr or Fe (CrPt₃, FePt, FePt₃ and Fe₃Pt) lay about as far below.", "r²SCAN can give a metal moments that are too large, or that the real one lacks, and can choose the wrong order."], "caution": "Some of these results are doubtful; see the notes after them.", "values": {"formation_energy_eV_per_atom": -0.243, "energy_above_hull_meV_per_atom": 78, "cohesive_energy_eV_per_atom": 4.32, "band_gap_eV": 0.0, "states_at_fermi_level_per_eV_per_atom": 0.75, "unenhanced_sommerfeld_coefficient_mJ_per_K2_per_mol_of_atoms": 1.77, "density_g_per_cm3": 3.96, "volume_Å3_per_atom": 18.1, "magnetic_order": "antiferromagnetic", "kind_of_order_is_decided_in_this_method": false, "net_moment_μB_per_formula_unit": 0.0, "dimensions_of_bonding": 3, "is_polar": false, "nearest_neighbours_Å": {"Sc–Fe": 2.77, "Sc–Al": 2.97}, "neighbours": {"Sc": "4 Fe at 2.77 Å, 4 Al at 2.97 Å and 5 Sc (1 at 3.07 and 4 at 3.27 Å)", "Fe": "8 Sc at 2.77 Å, 4 Fe at 3.27 Å and 2 Al at 3.39 Å", "Al": "8 Sc at 2.97 Å, 4 Al at 3.27 Å and 2 Fe at 3.39 Å"}, "lowest_mixture_of_other_formulas": [{"formula": "Sc2Al", "space_group": "P6_3/mmc", "share_of_atoms": 0.5, "formation_energy_eV_per_atom": -0.376, "structure_is_from": "the Materials Project"}, {"formula": "ScFe2", "space_group": "Fd-3m", "share_of_atoms": 0.286, "formation_energy_eV_per_atom": -0.164, "structure_is_from": "the Materials Project"}, {"formula": "Sc6Fe5Al7", "space_group": "P6_3/mcm", "share_of_atoms": 0.214, "formation_energy_eV_per_atom": -0.405, "structure_is_by_analogy": true}], "energy_above_that_mixture_meV_per_atom": 78}, "structure": {"cell": {"a": 3.265, "c": 6.788}, "sites": [["Sc", "2g", 0, 0, 0.2259], ["Fe", "1c", 0.5, 0.5, 0], ["Al", "1d", 0.5, 0.5, 0.5]], "relaxed_in": "r²SCAN", "before_relaxation": {"source": "a calculated one from the Alexandria database", "space_group": "P4/mmm", "cell": {"a": 3.213, "c": 6.707}, "sites": [["Sc", "2g", 0, 0, 0.219], ["Fe", "1c", 0.5, 0.5, 0], ["Al", "1d", 0.5, 0.5, 0.5]]}}, "notes_on_the_results": {"notes": ["In a separate calculation of its elastic constants at 0 K, a strain lowered the structure's energy, so it came out mechanically unstable. These values are for it undistorted.", "Learned potentials relaxed some other structures of this formula and put them higher, and DFT didn't calculate them, so one may still be lower. The nearest is in space group Fm-3m, and is estimated to lie about 45 meV per atom higher.", "The relaxed crystal is itself among the listed phases, one from Alexandria.", "The magnetic order is undecided, since the lowest states are too close to rank with confidence.", "Against the structure on which the magnetic orders were first compared, the lowest one's relaxation strains the crystal by up to 2.4%."]}, "run_times": {"relaxation_and_ground_state": ["The learned potential PET-OMat, first guess at the structure, which DFT may not use (4 atoms): 8 s on 4 vCPUs (AMD EPYC).", "r²SCAN single point, 11 runs: from 5 s (4 atoms, 576 k-points, light settings) to 27 s (8 atoms, 256 k-points, spin-polarised, light settings) on 4 vCPUs (AMD EPYC), summing to 2.3 min.", "r²SCAN single point, 3 runs (spin-polarised): from 11 s (16 atoms, 144 k-points, light settings) to 14 s (8 atoms, 1,452 k-points) on 16 vCPUs (AMD EPYC), summing to 39 s.", "r²SCAN relaxation, 2 runs (4 atoms, 512 k-points, 7 steps): 12 s and 20 s (spin-polarised) on 4 vCPUs (AMD EPYC).", "r²SCAN relaxation, 5 runs (spin-polarised): from 11 s (8 atoms, 256 k-points, 5 steps) to 30 s (16 atoms, 126 k-points, 5 steps) on 16 vCPUs (AMD EPYC), summing to 94 s.", "r²SCAN single point, 3 runs (spin-polarised, light settings): from 12 s (8 atoms, 256 k-points) to 14 s (4 atoms, 576 k-points) on 4 vCPUs (AMD EPYC), summing to 39 s.", "r²SCAN single point with band energies (8 atoms, 1,452 k-points, bands at 169 k-points, spin-polarised): 23 s on 16 vCPUs (AMD EPYC).", "Together these used 56 vCPU-minutes."]}}